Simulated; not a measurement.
{"formula": "KSnIO6", "space_group": "P312", "property": "refractive index and optical absorption", "method": {"name": "r²SCAN by independent particles, moved to HSE06's gap, without excitons, local fields, phonons or spin–orbit coupling", "program": "dft", "known_error": "In our tests on 54 crystals with direct gaps over 1.2 eV, it missed the refractive index measured below the gap by 3% on average, while Abbe numbers were about a quarter too high, and absorption near the edge was often only half the measured."}, "notes": ["If p, d or f levels of I form a band edge, spin–orbit coupling mixes them, which can brighten a weak or forbidden transition, though not one that parity forbids.", "The remaining notes are on the crystal's structure and ground state.", "The gap in r²SCAN is typically 20 to 30% too narrow, by our tests."], "values": {"refractive_index_at_long_wavelengths": 1.72, "electronic_permittivity": 2.96, "refractive_index_at_589_nm": 1.75, "refractive_index_at_589_nm_by_polarisation": {"across c": 1.77, "along c": 1.7}, "birefringence_at_long_wavelengths": 0.06, "birefringence_at_589_nm": 0.065, "abbe_number": 40, "onset_of_direct_absorption_at_1_per_μm_eV": 5.04, "onset_above_band_gap_eV": 0.81, "onset_of_direct_absorption_at_10_per_μm_eV": 5.3, "direct_absorption_at_589_nm_per_μm": 0, "efficiency_of_an_ideal_solar_cell_0.5_μm_thick_by_direct_absorption_percent": 0.0}, "structure": {"cell": {"a": 5.297, "c": 5.941}, "sites": [["K", "1a", 0, 0, 0], ["Sn", "1d", "1/3", "2/3", 0.5], ["I", "1f", "2/3", "1/3", 0.5], ["O", "6l", 0.3924, 0.0254, 0.6834]], "relaxed_in": "r²SCAN", "starting_structure": "a calculated one, made by putting other elements into a structure from the Materials Project or the Crystallography Open Database and relaxing it with the learned potential PET-OMat"}, "ground_state": {"method": "r²SCAN", "program": "dft", "energy_above_hull_meV_per_atom": 28, "magnetic_order": "none"}, "notes_on_the_results": {"notes": ["Every transition is moved up by 1.13 eV, which makes the least direct gap 4.32 eV, as in HSE06. The band gap in HSE06 is 4.23 eV, and without phonons nothing is absorbed between the two.", "The transition across r²SCAN's least direct gap, at Γ, is weak: its Kane energy 2|p|²/m is 0.02 eV, as a mean over polarisations (0.04 across c and 0.00 along c). That is summed over the 2 transitions within about 0.03 eV of the lowest. The first transition at that point whose mean Kane energy is 1 eV or more lies 0.82 eV higher.", "Direct absorption that is under 1 per μm, but can still matter in a thick piece, begins at the least direct gap of 4.32 eV.", "The polarisations' onsets lie close together: their spread, from where one reaches 1 per μm to where all do, is 0.05 eV.", "Up to 11 eV, the mean ε₂, smoothed by 0.1 eV, has peaks of 1.9 at 6.2 eV, 1.0 at 7.8 eV, 2.7 at 8.5 eV and 5.5 at 10.7 eV.", "The onsets share the error of HSE06's gap. In our tests on crystals other than halides to which it gave 4 to 6 eV, HSE06 missed 14 measured band gaps by 0.4 eV on average, nearly always too narrow, and 28 edges of absorption by as much, either way."]}, "run_times": {"this_property": ["HSE06 single point with band energies (9 atoms, 4×4×4 k-mesh, bands at 1 k-point): 12 s on 16 vCPUs (Intel Xeon).", "r²SCAN single point with independent-particle optics (9 atoms, 150 k-points, 75-point k-mesh for the optics, 69 bands, k·p interpolation between the k-points): 36 s on 4 vCPUs (Intel Xeon).", "r²SCAN single point with independent-particle optics (9 atoms, 150 k-points, 1 k-point for the optics, 16 empty bands): 16 s on 4 vCPUs (Intel Xeon).", "Together these used 6.7 vCPU-minutes."]}}